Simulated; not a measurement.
{"film": "W", "face": "W(110)", "precursor": "W(C6H6)2", "co_reactants": ["(CH3)3CNH2"], "abbreviations": {"chd": "1,3-cyclohexadiene, C6H8", "C6H6": "benzene, C6H6"}, "about": "A calculated cycle of thermal atomic layer deposition (ALD), in growth on one face of the film itself, so it says nothing of nucleation on another material. Its values are calculated, and use a measurement only where they say so. The precursor and the process may never have been tried, and volatility wasn't calculated. * marks an adsorbed species, (g) a gas and (s) a solid. Formulas show which atoms are joined, and no multiple bonds.", "caveat": "In rev-vdW-DF2's tests of this slab with Cl, CO and an adatom, a finer k-mesh than the energies' moved an energy of adsorption by up to 0.04 eV (2.1%), a wider cell (where the site was the same) by 0.010 eV (0.5%), and more held layers by 0.02 eV (0.8%), where the percentages are of those energies' mean size.", "series": ["Thermal ALD on W(110) with (CH3)3CNH2, in which the metal's precursor changes", "Thermal ALD on W(110) from W(C6H6)2, in which the co-reactant changes", "Thermal ALD from W(C6H6)2 and (CH3)3CNH2, in which the film or its face changes"], "conditions": "W(C6H6)2 at 10 Pa for 2 s, then (CH3)3CNH2 at 100 Pa for 10 s, each followed by 5 s in vacuum.", "method": {"slab": "The slab was cut from the crystal at rev-vdW-DF2's lattice (a = 3.172 Å), and is 6.7 Å thick, with its lowest 50% of atoms held.", "dft": "Plane-wave PAW DFT in our DFT code. Each adsorbed fragment and each step was calculated alone on a slab about 11 to 14 Å wide. Learned potentials proposed poses and paths, and rev-vdW-DF2 gave the structures and the adsorbates' harmonic vibrations. r²SCAN+rVV10, optB88-vdW and RPBE are single points on those. optB88-vdW is close kin to rev-vdW-DF2, so their agreement shows little. RPBE has no dispersion, and can leave a molecule unbound on those structures, which acts as a false barrier to its landing, so its kinetics means little for bulky precursors.", "network": "The steps were listed by rule: the loss of each ligand, the scissions of small fragments, chosen transfers of H and of ligands, and the ways to volatile products. A step outside that list may be faster. A metal complex or silane that any of our cycles doses is taken only in the pose in which it lands, even where a step makes it on the face. Some have a form that is lower by 0.2 to about 2 eV, so such a step can be far too slow. A larger ligand breaks down only by the one or two routes that a rough search with the learned potential PET-MAD found easiest, and takes H in one order. That choice matters: for one Ru precursor, adding other cycles' carbon fragments cut the growth 7 to 600 times, and the precursor's own deposition thousands of times.", "rates": "Harmonic transition-state theory, on the adsorbates' own modes less a saddle's lowest, with those under 50 cm⁻¹ raised to that, and ideal gases with their full entropy. There's no tunnelling, and equivalent paths count once. Diffusion and a molecule's landing in its adsorbed state are assumed to have no barrier. An atom joins or leaves a solid, with no barrier, as a bare adatom. On a flat face a lone one usually lies well above the solid, so the last ligand may leave more easily at a real step or island. A metal atom can also do so with one of the face's O, as at a kink, and in a further run with one halogen. Either can give etching, which may or may not be real. Where DFT's layers of a compound film's own elements, or of Al or Zn, gather into islands, atoms also pass straight between those and the solids, which can speed etching as well as growth, though a step's values are a lone adatom's. Other atoms first have to leave theirs.", "simulation": "Our own mean-field rate equations, with 15 sites a nm² and nothing fitted to measurements, ran from the clean face for up to 100 cycles. Residues can go on building up for thousands, so even a growth that isn't marked as still changing may later fall, or stop. By-products never return, one with a metal, Si or B but no C or H leaves no faster than its vapour pressure in that functional allows (where it isn't also a reactant, and the calculated solids and 100 Pa of O2 can make it up; RPBE's is often many powers of ten above the others', and can give false etching), and the face keeps its structure. In a cycle, residues stay on top and block the face, and a solid that their chemical potentials favour is only noted. The precursor was also run by itself, on the steps that all its cycles on this face share, and once more with its metal's carbides, nitrides, oxides and phosphides free to grow and one atomic layer of the film within reach. Any carbon of its own can also become graphite, with no barrier, in a third such run, and in no other. In those three its own O, and its N except on a nitride, are crowded as its other fragments are. No other solid has a surface of its own, so the model can miss the growth of an oxide that ends a real window. The cycles ended sooner only where they repeated exactly, or were very slow to integrate. Any others are marked as still changing if their deposit varied by over 5% plus 0.005 atoms a nm² in the last 30, unless they swing. A swing's mean can depend on the time steps. Bare foreign adatoms that are under 1e-20 a site name no solid, unless the face also holds islands of them, or bare carbon chains.", "crowding": "A fragment's binding weakens as in DFT's layers of it, or of one with the same two or more atoms other than H, and steeply beyond the densest, which a small cell can make too sharp for a large ligand. Any other, and NH3, is raised by the layer's spreading pressure times its van der Waals footprint, and if it's volatile by at most its binding. Any attraction in DFT's layers is left out, unless single atoms gather into islands. A gas with a calculated vapour pressure counts as volatile above 1e-4 Pa, a sharp switch that can itself start or stop the growth. Only this cycle's own layers lend their curves, so another cycle on this face may crowd the same fragment differently. A molecule that may lie on top of the layer takes almost no room, so one that evaporates slowly can pile up past a layer. A metal complex's saddle is raised as its reactants are, and any other by the mean of its two sides. There are no hydrogen bonds between unlike species, so NH3 and H2O are hindered too much. In 5678 of our rev-vdW-DF2 calculations of a fragment or a saddle in a layer of another, made after this rule was chosen, the mean rise was 0.52 eV, and 0.80 eV by this rule, whose mean error was 0.50 eV (77% of the rises' mean size). 40% of those layers were of O, CO, Cl or F, and 75% on pure metals. A full layer can jam, since a step's products need their whole size in it, which can give a false lack of growth. Growth can be very sensitive to those sizes: making one residue 7% smaller cut one cycle's a hundredfold, and giving fragments that differ only in H their own sizes, in place of one, moved some onsets by over 200 K, in several functionals alike. The model also assumes that H crowds only H, that bare metal atoms crowd only each other, that a co-reactant's own O, N, halogen, Si, B, Al or Zn species crowd only each other (but for O beside a halide or oxide precursor), and that all the rest crowd each other. In DFT's layers those groups do crowd each other. The assumption stands in for a real layer's defects and for reactions on top of it, so the groups' amounts can add up to more than a real face holds. One further run has a single group. Where a layer was calculated in two cells, and its lone fragment binds more strongly in the wider one than in the narrower, that gain is left out, as is any smaller repulsion."}, "checks_against_measurements": ["This model missed our pass mark against published processes (70% of each outcome right, and temperatures within 50 K, better than guessing their median and 75% in order). So did an earlier version, whose cases guided its changes. It ran at its own doses, on flat faces, and is fitted to no case, but wasn't built blind to any. Growth counted, self-limited or not, at any temperature that the paper tried, unless one foreign solid stayed favoured. The figures are rev-vdW-DF2's. Its new cases are too few for a pass. Of 6 processes that grew the metal, it grew it in 3, but all of those are just old cases with one more dose. In 6 that grew an oxide or a nitride, it grew no metal, but nothing else either. For 7 precursors, its temperatures of decomposition were a mean 219 K from the published ones (42% of the absolute temperature; +162 K with its sign), or 120 K (23%; +40 K) if their carbon can become graphite, against 85 K for guessing their median. Many of the published ones are only upper bounds, and one is disputed. On the old cases, which are no test of the changes, it grew the metal in 19 of the 24 that did (RPBE in 4, and rev-vdW-DF2 in 2 if every adsorbate crowds every other), and wrongly in 3 of the 11 that didn't. It was off by 78 K (16%; +58 K) in 18 lowest reported temperatures of growth, against 47 K for guessing, and by 267 K (50%; +255 K) in 8 of decomposition, or 126 K (24%; +37 K) with graphite, against 86 K. Temperatures outside 50 to 650 °C count as those ends, and without graphite 9 of the 15 precursors didn't decompose below 650 °C. Most of the processes that grew the metal burn the ligands of Ru, Rh or Ir, and none confirms the model's growth from a chloride, or of a silicide or an aluminide.", "The model also missed our pass mark on published processes for Co, Cu, Ni, Pt, W and four nitrides, with no silicide or aluminide among them. They were listed beforehand, but the model was then changed after runs on closely related cycles, and a few weren't calculated. In rev-vdW-DF2 it grew the metal in 13 of 15 that did (7 if every adsorbate crowds every other, and 4 in RPBE), though two of those were only a Cu precursor's own decomposition. The count stayed at 13 until more of nitrogen's steps were added, which made it 14, but that came after these results had been seen, so the gain is no test. It grew the metal in just 2 of 12 more that had been set aside as poorer tests. It grew a conducting nitride in 2 of 10 that did, and only from 450 °C. Of 28 that gave an oxide, another nitride or nothing, it wrongly grew the conductor in 11 (4 with that crowding), and nothing in 14. With O₂ or O₃ as the only co-reactant, all 12 processes of Co, Cu, Ni and W really gave oxides, but it gave the metal in 7. It was off by a mean 122 K (23% of the absolute temperature; +89 K with its sign) in 11 lowest reported temperatures of growth, most of all on the nitrides, against 79 K for guessing their median. In 11 temperatures of decomposition, many only bounds and none on Cu or Ni, it was off by 264 K (51%; +264 K), or 135 K (26%; +84 K) with graphite, against 66 K. Those figures count as 650 °C the 2 that didn't grow below that, and the 7 that didn't decompose (1 with graphite).", "Against the tabulated enthalpies of 26 whole reactions of 12 precursors (halides, carbonyls and RuO₄), for each molecule of precursor, the mean absolute error was 1.57 eV (47% of the mean size) in rev-vdW-DF2, 1.59 (47%) in r²SCAN+rVV10, 1.94 (57%) in optB88-vdW and 1.76 (52%) in RPBE. Every one was too far uphill in every method, so the methods' spread doesn't show this error. VASP repeated three of them in all but RPBE, and was a further 0.05 to 0.36 eV uphill (2% to 13% of the error). In rev-vdW-DF2, 93 differences between them of over 0.3 eV (5.1 on average) were 15% off, and 95% had the right sign. So rev-vdW-DF2 missed our pass mark (0.5 eV and 15%). For 3 that burn two precursors' ligands, the mean absolute error was 5.53 eV (8.9% of the mean size) in rev-vdW-DF2, 4.46 (7.1%) in r²SCAN+rVV10, 5.67 (9.1%) in optB88-vdW and 4.88 (7.8%) in RPBE. So rev-vdW-DF2 missed our pass mark (the same).", "Against 15 barriers of small molecules on Ru, Rh, Ir and NiAl, derived from measurements (three are those of functionals that match molecular beams, one of them RPBE), the mean absolute error was 0.41 eV (46% of the mean size) in rev-vdW-DF2, 0.50 (55%) in r²SCAN+rVV10, 0.35 (39%) in optB88-vdW and 0.16 (18%) in RPBE. On average rev-vdW-DF2 put the 7 from the gas 0.56 eV (77%) too low, the 5 splittings on the surface 0.29 eV (31%) too low and the 3 recombinations 0.28 eV (22%) too high. In rev-vdW-DF2, 29 differences between them of over 0.2 eV (0.87 on average) were 58% off, and 86% had the right sign. So rev-vdW-DF2 missed our pass mark (0.2 eV and 25%, with differences under 50% off and 85% right in sign). RPBE met it. Trends between faces are barely tested. No measured case had a halogen, a precursor or a large ligand, or was on Mo or a silicide.", "Against 9 binding energies of H, O and small molecules on Ru, Rh and Ir, derived from measurements, the mean absolute error was 0.33 eV (29% of the mean size) in rev-vdW-DF2, 0.49 (43%) in r²SCAN+rVV10, 0.33 (29%) in optB88-vdW and 0.29 (25%) in RPBE. In rev-vdW-DF2, all of them were too strong. RPBE's error is mostly that of NH₃ and two alkanes, which it binds too weakly or not at all. In rev-vdW-DF2, 7 differences between them of over 0.2 eV (0.61 on average) were 25% off, and 100% had the right sign. So rev-vdW-DF2 missed our pass mark (0.2 eV and 25%, with differences under 50% off and 85% right in sign). Trends between faces are barely tested. No measured case had a halogen, a precursor or a large ligand, or was on Mo or a compound."], "this_network": {"fragments": 83, "steps": {"with a saddle": 117, "with an estimated top": 3}, "layers": 12}, "how_steps_are_given": "Each functional's list is the reaction energy and the barrier (electronic, in eV), and log10 of the rate constant per second at 200, 300 and 400 °C. All are for the bare face, and count from reactants that lie apart, so crowding changes them. A rate is the constant times each reactant's coverage, and a landing's is for one site at its dose's pressure. The bonds and the prefactor are rev-vdW-DF2's, and the prefactor goes with the electronic barrier at 300 °C. The lists of fastest steps rank only scissions, chosen transfers and desorption, and not additions or most other reverse steps, which may be faster.", "cycle": {"simulation": "rev-vdW-DF2's at 400 °C", "outcome": "no growth of W, with solid WC favoured", "route": "A closed route for one unit of film, which doesn't run at any useful rate. It's pieced together from the commonest steps in any of that simulation's cycles, with a preference for taking up a co-reactant and for ordinary by-products. It builds more of a large ligand than it takes up, by running that ligand's breakdown backwards. That is unlikely to be real, as the listed steps can make few other large molecules.", "net": {"reaction": "W(C6H6)2(g) + 12/17 (CH3)3CNH2(g) → W(s) + 42/17 chd(g) + 6/17 N2(g)", "electronic energy, and free energy at 200, 300 and 400 °C with each gas at 1 bar, in eV": {"rev-vdW-DF2": [-0.27, -1.24, -1.43, -1.62], "r²SCAN+rVV10": [-0.2, -1.17, -1.36, -1.55], "optB88-vdW": [-0.39, -1.35, -1.54, -1.73], "RPBE": [-0.72, -1.68, -1.87, -2.06]}, "agreement": "The functionals agree on the sign at 300 °C, where they differ by up to 0.51 eV, or 33% of its mean size.", "by_other_methods": {"about": "Enthalpy at 298 K, partly from measurement. The gases and the solid's free atoms are in each method, in Gaussians, with rev-vdW-DF2's vibrations. The atoms condense by their elements' measured enthalpies of sublimation (CRC Handbook, 2000), and a compound forms from its elements in rev-vdW-DF2. It has no spin–orbit coupling, whose lowering of a heavy atom would put deposition further downhill. No rate or simulation uses it. Against the tabulated enthalpies of 12 reductions of gaseous halides and oxides by H₂, the mean absolute error was 0.46 eV (20% of the mean size) in ωB97M-V, 0.55 (23%) in ωB97M(2) and 0.35 (15%) in CCSD(T). So ωB97M-V missed our pass mark (0.5 eV and 15%). On the 26 reactions by which the slabs' methods were checked, the mean absolute error was 0.72 eV (21% of the mean size) in ωB97M-V, 0.85 (25%) in ωB97M(2) and 0.32 (9.4%) in CCSD(T). On the 3 that burn ligands, the mean absolute error was 1.68 eV (2.7% of the mean size) in ωB97M-V, 1.68 (2.7%) in ωB97M(2) and 0.32 (2.1%) in CCSD(T) (on the 1 that gave a value). No scored case had Rh or Ir.", "enthalpy_at_25_°C_eV": {"CCSD(T)": -0.35, "ωB97M-V": -0.85, "ωB97M(2)": 0.33}}}, "doses": [{"dose": "W(C6H6)2", "sum": "W(C6H6)2(g) + 24/17 C2* + 132/17 H* → W(s) + 42/17 chd(g)", "steps": [{"step": "W(C6H6)2(g) → W(C6H6)2*", "rev-vdW-DF2": [-1.89, 0.0, 3.6, 3.6, 3.6], "r²SCAN+rVV10": [-2.2, 0.0, 3.6, 3.6, 3.6], "optB88-vdW": [-1.69, 0.0, 3.6, 3.6, 3.6], "RPBE": [-0.03, 0.0, 1.2, 1.1, 1.2]}, {"step": "W(C6H6)2* → W(cyclo[CCHCHCHCHCH])(C6H6)* + H*", "rev-vdW-DF2": [-4.67, 0.62, 7.3, 8.2, 8.9], "r²SCAN+rVV10": [-5.17, 0.58, 7.7, 8.6, 9.2], "optB88-vdW": [-4.54, 0.68, 6.7, 7.7, 8.4], "RPBE": [-3.76, 0.66, 7.0, 7.9, 8.6], "bonds_at_the_saddle": "C–H 1.58 Å", "log10_prefactor": 13.7}, {"step": "W(cyclo[CCHCHCHCHCH])(C6H6)* → W(C6H6)* + cyclo[CCHCHCHCHCH]*", "rev-vdW-DF2": [0.29, 0.99, 2.4, 4.4, 5.8], "r²SCAN+rVV10": [0.24, 1.16, 0.7, 3.0, 4.6], "optB88-vdW": [0.33, 0.84, 4.1, 5.8, 7.0], "RPBE": [0.33, 0.49, 7.8, 8.9, 9.6], "bonds_at_the_saddle": "W–C 3.14 Å", "log10_prefactor": 13.2}, {"step": "W(C6H6)* → W* + C6H6*", "rev-vdW-DF2": [-0.04, 0.43, 8.0, 8.9, 9.5], "r²SCAN+rVV10": [-0.08, 0.52, 6.9, 8.0, 8.8], "optB88-vdW": [-0.1, 0.33, 9.0, 9.7, 10.2], "RPBE": [-0.19, 0.36, 8.7, 9.5, 10.0], "bonds_at_the_saddle": "W–C 3.37 Å", "log10_prefactor": 12.6}, {"step": "C2* + H* → CHC*", "times": "8/17", "rev-vdW-DF2": [0.15, 1.16, 1.2, 3.4, 4.9], "r²SCAN+rVV10": [0.28, 1.31, -0.4, 2.0, 3.7], "optB88-vdW": [0.13, 1.17, 1.1, 3.3, 4.8], "RPBE": [0.12, 1.2, 0.8, 3.0, 4.6], "bonds_at_the_saddle": "C–H 1.61 Å", "log10_prefactor": 13.6}, {"step": "CHC* + C2* → CCHCC*", "times": "8/17", "rev-vdW-DF2": [1.31, 1.57, -3.6, -0.7, 1.4], "r²SCAN+rVV10": [1.62, 1.78, -5.8, -2.5, -0.2], "optB88-vdW": [1.29, 1.6, -3.9, -0.9, 1.2], "RPBE": [1.33, 1.66, -4.5, -1.4, 0.7], "bonds_at_the_saddle": "C–C 1.80 Å", "log10_prefactor": 13.1}, {"step": "CCHCC* + H* → CCHCHC*", "times": "8/17", "rev-vdW-DF2": [0.03, 1.01, 2.0, 3.9, 5.2], "r²SCAN+rVV10": [0.11, 1.13, 0.6, 2.8, 4.3], "optB88-vdW": [-0.05, 1.02, 1.9, 3.8, 5.2], "RPBE": [-0.05, 1.03, 1.7, 3.6, 5.0], "bonds_at_the_saddle": "C–H 1.41 Å", "log10_prefactor": 12.7}, {"step": "C2* → 2 C*", "times": "8/17", "rev-vdW-DF2": [0.17, 1.89, -6.3, -2.8, -0.4], "r²SCAN+rVV10": [0.07, 1.94, -6.9, -3.3, -0.8], "optB88-vdW": [0.24, 1.89, -6.3, -2.8, -0.4], "RPBE": [0.37, 1.86, -6.0, -2.6, -0.2], "bonds_at_the_saddle": "C–C 2.04 Å", "log10_prefactor": 13.8}, {"step": "C* + H* → CH*", "times": "16/17", "rev-vdW-DF2": [-0.11, 1.17, 1.2, 3.3, 4.8], "r²SCAN+rVV10": [-0.01, 1.26, 0.3, 2.6, 4.2], "optB88-vdW": [-0.17, 1.16, 1.3, 3.4, 4.9], "RPBE": [-0.25, 1.06, 2.4, 4.3, 5.7], "bonds_at_the_saddle": "C–H 1.58 Å", "log10_prefactor": 13.6}, {"step": "CCHCHC* + CH* → CHCCHCHC*", "times": "8/17", "rev-vdW-DF2": [0.34, 1.27, -0.7, 1.7, 3.4], "r²SCAN+rVV10": [0.53, 1.47, -2.7, 0.0, 1.9], "optB88-vdW": [0.33, 1.28, -0.7, 1.7, 3.4], "RPBE": [0.42, 1.37, -1.7, 0.9, 2.7], "bonds_at_the_saddle": "C–C 2.03 Å", "log10_prefactor": 12.9}, {"step": "CHCCHCHC* + CH* → CHCCHCHCCH*", "times": "8/17", "rev-vdW-DF2": [0.09, 1.08, 1.4, 3.4, 4.8], "r²SCAN+rVV10": [0.24, 1.23, -0.1, 2.1, 3.8], "optB88-vdW": [0.05, 1.1, 1.2, 3.3, 4.7], "RPBE": [0.01, 1.15, 0.7, 2.8, 4.3], "bonds_at_the_saddle": "C–C 2.05 Å", "log10_prefactor": 12.9}, {"step": "CHCCHCHCCH* + H* → CHCHCHCHCCH*", "times": "8/17", "rev-vdW-DF2": [1.1, 1.57, -3.7, -0.8, 1.3], "r²SCAN+rVV10": [1.24, 1.71, -5.3, -2.1, 0.2], "optB88-vdW": [1.13, 1.63, -4.4, -1.3, 0.8], "RPBE": [1.23, 1.77, -5.8, -2.5, -0.2], "bonds_at_the_saddle": "C–H 1.46 Å", "log10_prefactor": 13.0}, {"step": "CHCHCHCHCCH* → cyclo[CCHCHCHCHCH]*", "times": "8/17", "rev-vdW-DF2": [1.36, 2.04, -8.9, -5.0, -2.3], "r²SCAN+rVV10": [1.63, 2.25, -11.1, -6.9, -3.9], "optB88-vdW": [1.19, 1.95, -7.9, -4.2, -1.6], "RPBE": [1.3, 2.03, -8.7, -4.9, -2.2], "bonds_at_the_saddle": "C–C 1.99 Å", "log10_prefactor": 12.9}, {"step": "cyclo[CCHCHCHCHCH]* + H* → C6H6*", "times": "25/17", "rev-vdW-DF2": [0.04, 0.88, 4.3, 5.9, 7.1], "r²SCAN+rVV10": [0.09, 1.0, 3.0, 4.8, 6.1], "optB88-vdW": [0.04, 4.0, 5.7, 6.9], "RPBE": [0.03, 0.92, 3.9, 5.6, 6.8], "bonds_at_the_saddle": "C–H 1.68 Å", "log10_prefactor": 13.6}, {"step": "C6H6* + H* → cyclo[CH2CHCHCHCHCH]*", "times": "42/17", "rev-vdW-DF2": [0.84, 0.92, 2.8, 4.6, 5.8], "r²SCAN+rVV10": [1.0, 2.0, 3.9, 5.2], "optB88-vdW": [0.87, 0.97, 2.4, 4.2, 5.5], "RPBE": [0.86, 0.95, 2.6, 4.4, 5.6], "bonds_at_the_saddle": "C–H 1.42 Å", "log10_prefactor": 12.7}, {"step": "cyclo[CH2CHCHCHCHCH]* + H* → chd*", "times": "42/17", "rev-vdW-DF2": [0.61, 0.84, 3.7, 5.4, 6.6], "r²SCAN+rVV10": [0.75, 1.01, 1.9, 3.9, 5.3], "optB88-vdW": [0.53, 0.75, 4.7, 6.2, 7.2], "RPBE": [0.51, 0.73, 4.9, 6.3, 7.4], "bonds_at_the_saddle": "C–H 1.48 Å", "log10_prefactor": 12.8}, {"step": "chd* → chd(g)", "times": "42/17", "rev-vdW-DF2": [2.73, 2.73, -11.1, -6.0, -2.4], "r²SCAN+rVV10": [3.2, 3.2, -16.1, -10.1, -5.9], "optB88-vdW": [2.49, 2.49, -8.6, -3.9, -0.6], "RPBE": [1.13, 1.13, 5.9, 8.1, 9.6], "log10_prefactor": 18.0}, {"step": "W* → W(s)", "reaction_energy_eV": {"rev-vdW-DF2": -1.3, "r²SCAN+rVV10": -1.36, "optB88-vdW": -1.22, "RPBE": -1.2}}]}, {"dose": "(CH3)3CNH2", "sum": "12/17 (CH3)3CNH2(g) → 6/17 N2(g) + 24/17 C2* + 132/17 H*", "steps": [{"step": "(CH3)3CNH2(g) → (CH3)3CNH2*", "times": "12/17", "rev-vdW-DF2": [-1.41, 0.0, 5.0, 4.9, 4.9], "r²SCAN+rVV10": [-1.6, 0.0, 5.0, 4.9, 4.9], "optB88-vdW": [-1.46, 0.0, 5.0, 4.9, 4.9], "RPBE": [-0.43, 0.0, 4.7, 4.2, 3.8]}, {"step": "(CH3)3CNH2* → CH3C(CH2)(CH3)NH2* + H*", "times": "12/17", "rev-vdW-DF2": [-0.66, 0.59, 7.3, 8.1, 8.7], "r²SCAN+rVV10": [-0.83, 0.58, 7.4, 8.2, 8.8], "optB88-vdW": [-0.55, 0.68, 6.3, 7.3, 8.1], "RPBE": [-0.38, 0.79, 5.1, 6.4, 7.2], "bonds_at_the_saddle": "C–H 1.50 Å", "log10_prefactor": 13.3}, {"step": "CH3C(CH2)(CH3)NH2* → CH3C(CH)(CH3)NH2* + H*", "times": "12/17", "rev-vdW-DF2": [-0.73, 0.48, 9.4, 10.0, 10.5], "r²SCAN+rVV10": [-0.89, 0.46, 9.6, 10.2, 10.7], "optB88-vdW": [-0.65, 0.57, 8.4, 9.2, 9.8], "RPBE": [-0.62, 0.61, 8.0, 8.9, 9.6], "bonds_at_the_saddle": "C–H 1.51 Å", "log10_prefactor": 14.3}, {"step": "CH3C(CH)(CH3)NH2* → CH3C(C)(CH3)NH2* + H*", "times": "12/17", "rev-vdW-DF2": [-0.72, 0.24, 11.4, 11.8, 12.0], "r²SCAN+rVV10": [-0.89, 0.24, 11.4, 11.8, 12.0], "optB88-vdW": [-0.69, 0.25, 11.3, 11.6, 11.9], "RPBE": [-0.77, 0.25, 11.3, 11.6, 11.8], "bonds_at_the_saddle": "C–H 1.63 Å", "log10_prefactor": 13.8}, {"step": "CH3C(C)(CH3)NH2* → CH3C(C)CH3* + NH2*", "times": "12/17", "rev-vdW-DF2": [-0.57, 0.83, 5.5, 6.9, 7.9], "r²SCAN+rVV10": [-0.58, 0.83, 5.4, 6.9, 7.9], "optB88-vdW": [-0.59, 0.82, 5.5, 6.9, 7.9], "RPBE": [-0.51, 0.93, 4.4, 6.0, 7.2], "bonds_at_the_saddle": "C–N 1.96 Å", "log10_prefactor": 14.2}, {"step": "CH3C(C)CH3* → CH3C(C)CH2* + H*", "times": "12/17", "rev-vdW-DF2": [-0.7, 0.48, 8.7, 9.3, 9.8], "r²SCAN+rVV10": [-0.88, 0.4, 9.4, 10.0, 10.4], "optB88-vdW": [-0.57, 0.57, 7.6, 8.5, 9.1], "RPBE": [-0.53, 0.63, 7.1, 8.0, 8.7], "bonds_at_the_saddle": "C–H 1.44 Å", "log10_prefactor": 13.5}, {"step": "CH3C(C)CH2* → CH3C(C)CH* + H*", "times": "12/17", "rev-vdW-DF2": [-0.56, 0.4, 10.4, 10.9, 11.3], "r²SCAN+rVV10": [-0.77, 0.4, 10.3, 10.9, 11.3], "optB88-vdW": [-0.49, 0.43, 10.1, 10.7, 11.1], "RPBE": [-0.58, 0.38, 10.6, 11.1, 11.5], "bonds_at_the_saddle": "C–H 1.53 Å", "log10_prefactor": 14.4}, {"step": "CH3C(C)CH* → CH3CC* + CH*", "times": "12/17", "rev-vdW-DF2": [-1.24, 0.39, 8.7, 9.4, 9.9], "r²SCAN+rVV10": [-1.44, 0.39, 8.7, 9.4, 9.9], "optB88-vdW": [-1.21, 0.42, 8.4, 9.1, 9.7], "RPBE": [-1.23, 0.49, 7.7, 8.6, 9.2], "bonds_at_the_saddle": "C–C 1.84 Å", "log10_prefactor": 12.8}, {"step": "CH3CC* → CH2CC* + H*", "times": "12/17", "rev-vdW-DF2": [0.13, 0.71, 6.6, 7.7, 8.5], "r²SCAN+rVV10": [0.05, 0.73, 6.4, 7.6, 8.4], "optB88-vdW": [0.18, 0.8, 5.7, 6.9, 7.8], "RPBE": [0.23, 0.84, 5.2, 6.6, 7.5], "bonds_at_the_saddle": "C–H 1.62 Å", "log10_prefactor": 14.0}, {"step": "CH2CC* → CHCC* + H*", "times": "12/17", "rev-vdW-DF2": [-0.29, 0.8, 6.0, 7.3, 8.1], "r²SCAN+rVV10": [-0.48, 0.72, 6.8, 7.9, 8.7], "optB88-vdW": [-0.18, 0.92, 4.7, 6.2, 7.2], "RPBE": [-0.15, 0.94, 4.5, 6.0, 7.1], "bonds_at_the_saddle": "C–H 1.43 Å", "log10_prefactor": 14.3}, {"step": "CHCC* → C2* + CH*", "times": "12/17", "rev-vdW-DF2": [-1.25, 0.34, 9.8, 10.4, 10.8], "r²SCAN+rVV10": [-1.45, 0.34, 9.8, 10.4, 10.8], "optB88-vdW": [-1.28, 0.33, 9.9, 10.5, 10.9], "RPBE": [-1.31, 0.34, 9.8, 10.4, 10.8], "bonds_at_the_saddle": "C–C 1.90 Å", "log10_prefactor": 13.4}, {"step": "NH2* → NH* + H*", "times": "12/17", "rev-vdW-DF2": [-0.98, 0.58, 9.0, 9.8, 10.3], "r²SCAN+rVV10": [-1.17, 0.51, 9.7, 10.3, 10.8], "optB88-vdW": [-0.92, 0.66, 8.1, 9.0, 9.7], "RPBE": [-0.89, 0.66, 8.2, 9.1, 9.7], "bonds_at_the_saddle": "N–H 1.23 Å", "log10_prefactor": 14.8}, {"step": "CH* → C* + H*", "times": "24/17", "rev-vdW-DF2": [0.11, 1.28, 0.6, 2.8, 4.4], "r²SCAN+rVV10": [0.01, 1.27, 0.7, 2.9, 4.4], "optB88-vdW": [0.17, 1.33, 0.1, 2.3, 4.0], "RPBE": [0.25, 1.32, 0.2, 2.5, 4.1], "bonds_at_the_saddle": "C–H 1.58 Å", "log10_prefactor": 14.1}, {"step": "NH* → H* + N*", "times": "12/17", "rev-vdW-DF2": [-0.22, 1.24, 1.7, 3.7, 5.2], "r²SCAN+rVV10": [-0.34, 1.28, 1.3, 3.4, 4.9], "optB88-vdW": [-0.2, 1.29, 1.2, 3.3, 4.8], "RPBE": [-0.24, 1.24, 1.7, 3.7, 5.2], "bonds_at_the_saddle": "N–H 1.36 Å", "log10_prefactor": 14.7}, {"step": "2 C* → C2*", "times": "12/17", "rev-vdW-DF2": [-0.17, 1.71, -4.8, -1.7, 0.5], "r²SCAN+rVV10": [-0.07, 1.87, -6.5, -3.1, -0.7], "optB88-vdW": [-0.24, 1.65, -4.1, -1.1, 1.0], "RPBE": [-0.37, 1.5, -2.5, 0.2, 2.2], "bonds_at_the_saddle": "C–C 2.04 Å", "log10_prefactor": 13.4}, {"step": "2 N* → N2*", "times": "6/17", "rev-vdW-DF2": [2.17, 2.52, -13.3, -8.6, -5.3], "r²SCAN+rVV10": [2.31, 2.74, -15.6, -10.6, -7.0], "optB88-vdW": [2.24, 2.54, -13.4, -8.8, -5.5], "RPBE": [2.15, 2.49, -12.9, -8.3, -5.1], "bonds_at_the_saddle": "N–N 1.79 Å", "log10_prefactor": 13.5}, {"step": "N2* → N2(g)", "times": "6/17", "rev-vdW-DF2": [1.7, 1.7, -1.6, 1.5, 3.6], "r²SCAN+rVV10": [2.02, 2.02, -5.1, -1.4, 1.2], "optB88-vdW": [1.55, 1.55, 0.0, 2.8, 4.8], "RPBE": [0.9, 0.9, 6.9, 8.5, 9.7], "log10_prefactor": 16.4}]}]}, "competing_reactions": {"fastest_steps_of_each_reactant_and_ligand": {"W(C6H6)2*": [{"step": "W(C6H6)2* → W(cyclo[CCHCHCHCHCH])(C6H6)* + H*", "values": "as above"}, {"step": "W(C6H6)2* → W(C6H6)* + C6H6*", "note": "Its top isn't a converged saddle, but is held where a learned potential's was.", "rev-vdW-DF2": [-4.34, 2.4, 4.0, 5.1], "r²SCAN+rVV10": [-4.84, 0.85, 3.0, 4.5, 5.5], "optB88-vdW": [-4.17, 0.89, 2.6, 4.1, 5.2], "RPBE": [-3.4, 0.77, 3.9, 5.2, 6.2], "log10_prefactor": 12.0}, {"step": "W(C6H6)2* → W(C6H6)2(g)", "rev-vdW-DF2": [1.89, 1.89, -4.3, -0.8, 1.7], "r²SCAN+rVV10": [2.2, 2.2, -7.7, -3.6, -0.7], "optB88-vdW": [1.69, 1.69, -2.2, 1.0, 3.2], "RPBE": [0.03, 0.03, 13.0, 13.1, 13.1], "log10_prefactor": 15.8}], "(CH3)3CNH2*": [{"step": "(CH3)3CNH2* → CH3C(CH2)(CH3)NH2* + H*", "values": "as above"}, {"step": "(CH3)3CNH2* → (CH3)3CNH2(g)", "rev-vdW-DF2": [1.41, 1.41, 2.7, 5.2, 6.9], "r²SCAN+rVV10": [1.6, 1.6, 0.7, 3.5, 5.5], "optB88-vdW": [1.46, 1.46, 2.2, 4.7, 6.5], "RPBE": [0.43, 0.43, 13.0, 13.1, 13.1], "log10_prefactor": 17.6}], "C6H6*": [{"step": "C6H6* → cyclo[CCHCHCHCHCH]* + H*", "rev-vdW-DF2": [-0.04, 0.84, 5.8, 7.1, 8.1], "r²SCAN+rVV10": [-0.09, 5.1, 6.5, 7.6], "optB88-vdW": [-0.04, 0.87, 5.5, 6.9, 7.9], "RPBE": [-0.03, 0.89, 5.3, 6.7, 7.7], "bonds_at_the_saddle": "C–H 1.68 Å", "log10_prefactor": 14.5}, {"step": "C6H6* → CHCHCHCHCHCH*", "rev-vdW-DF2": [-0.45, 0.97, 3.1, 4.8, 6.0], "r²SCAN+rVV10": [-0.64, 0.99, 2.8, 4.6, 5.8], "optB88-vdW": [-0.32, 1.0, 2.7, 4.5, 5.7], "RPBE": [-0.34, 1.0, 2.7, 4.4, 5.7], "bonds_at_the_saddle": "C–C 1.96 Å", "log10_prefactor": 13.3}, {"step": "C6H6* → C6H6(g)", "rev-vdW-DF2": [2.53, 2.53, -10.4, -5.7, -2.4], "r²SCAN+rVV10": [2.95, 2.95, -14.9, -9.3, -5.5], "optB88-vdW": [2.29, 2.29, -7.8, -3.5, -0.6], "RPBE": [0.97, 0.97, 6.2, 8.0, 9.3], "log10_prefactor": 16.6}]}, "the_precursor_alone": {"about": "One dose and purge of the precursor on the clean face at 400 °C, in rev-vdW-DF2's simulation.", "gases_given_off_less_taken_up_per_nm2": {"H2(g)": 7.0, "W(C6H6)2(g)": -1.5, "C6H6(g)": 0.73}, "left_on_each_nm2": {"C2*": 7.0}, "one_of_its_routes": "W(C6H6)2(g) → W(s) + C6H6(g) + 3 H2(g) + 3 C2*", "steps": [{"step": "W(C6H6)2(g) → W(C6H6)2*", "values": "as above"}, {"step": "W(C6H6)2* → W(cyclo[CCHCHCHCHCH])(C6H6)* + H*", "values": "as above"}, {"step": "W(cyclo[CCHCHCHCHCH])(C6H6)* → W(C6H6)* + cyclo[CCHCHCHCHCH]*", "values": "as above"}, {"step": "W(C6H6)* → W* + C6H6*", "values": "as above"}, {"step": "C6H6* → C6H6(g)", "values": "as above"}, {"step": "cyclo[CCHCHCHCHCH]* → CHCHCHCHCCH*", "rev-vdW-DF2": [-1.36, 0.68, 6.4, 7.5, 8.3], "r²SCAN+rVV10": [-1.63, 0.62, 7.0, 8.0, 8.8], "optB88-vdW": [-1.19, 0.76, 5.5, 6.8, 7.7], "RPBE": [-1.3, 0.73, 5.8, 7.0, 7.9], "bonds_at_the_saddle": "C–C 1.99 Å", "log10_prefactor": 13.5}, {"step": "CHCHCHCHCCH* → CHCCHCHCCH* + H*", "rev-vdW-DF2": [-1.1, 0.47, 8.9, 9.7, 10.2], "r²SCAN+rVV10": [-1.24, 0.48, 8.9, 9.7, 10.2], "optB88-vdW": [-1.13, 0.5, 8.7, 9.5, 10.0], "RPBE": [-1.23, 0.54, 8.2, 9.1, 9.8], "bonds_at_the_saddle": "C–H 1.46 Å", "log10_prefactor": 13.9}, {"step": "CHCCHCHCCH* → CHCCHCHC* + CH*", "rev-vdW-DF2": [-0.09, 1.0, 3.0, 4.8, 6.1], "r²SCAN+rVV10": [-0.24, 0.99, 3.1, 4.9, 6.2], "optB88-vdW": [-0.05, 1.05, 2.4, 4.3, 5.7], "RPBE": [-0.01, 1.13, 1.5, 3.6, 5.0], "bonds_at_the_saddle": "C–C 2.05 Å", "log10_prefactor": 13.6}, {"step": "CHCCHCHC* → CCHCHC* + CH*", "rev-vdW-DF2": [-0.34, 0.93, 4.2, 5.8, 7.0], "r²SCAN+rVV10": [-0.53, 0.94, 4.1, 5.8, 6.9], "optB88-vdW": [-0.33, 0.95, 4.0, 5.7, 6.9], "RPBE": [-0.42, 0.95, 4.0, 5.7, 6.9], "bonds_at_the_saddle": "C–C 2.03 Å", "log10_prefactor": 14.0}, {"step": "CCHCHC* → CCHCC* + H*", "rev-vdW-DF2": [-0.03, 0.98, 3.6, 5.2, 6.4], "r²SCAN+rVV10": [-0.11, 1.03, 3.1, 4.8, 6.0], "optB88-vdW": [0.05, 1.07, 2.7, 4.5, 5.7], "RPBE": [0.05, 1.08, 2.6, 4.4, 5.6], "bonds_at_the_saddle": "C–H 1.41 Å", "log10_prefactor": 13.9}, {"step": "CCHCC* → CHC* + C2*", "rev-vdW-DF2": [-1.31, 0.26, 10.4, 10.8, 11.1], "r²SCAN+rVV10": [-1.62, 0.16, 11.5, 11.7, 11.9], "optB88-vdW": [-1.29, 0.31, 9.8, 10.4, 10.7], "RPBE": [-1.33, 0.33, 9.7, 10.2, 10.6], "bonds_at_the_saddle": "C–C 1.80 Å", "log10_prefactor": 13.1}, {"step": "CHC* → C2* + H*", "rev-vdW-DF2": [-0.15, 1.0, 3.8, 5.5, 6.7], "r²SCAN+rVV10": [-0.28, 1.04, 3.5, 5.2, 6.4], "optB88-vdW": [-0.13, 1.04, 3.5, 5.2, 6.4], "RPBE": [-0.12, 1.08, 3.0, 4.9, 6.1], "bonds_at_the_saddle": "C–H 1.61 Å", "log10_prefactor": 14.3}, {"step": "CH* → C* + H*", "times": "2", "values": "as above"}, {"step": "2 C* → C2*", "values": "as above"}, {"step": "2 H* → H2*", "times": "3", "rev-vdW-DF2": [1.03, 1.07, 2.5, 4.6, 6.0], "r²SCAN+rVV10": [1.21, 1.23, 0.6, 3.0, 4.8], "optB88-vdW": [1.0, 1.05, 2.8, 4.7, 6.1], "RPBE": [1.01, 1.06, 2.7, 4.7, 6.1], "bonds_at_the_saddle": "H–H 1.05 Å", "log10_prefactor": 14.0}, {"step": "H2* → H2(g)", "times": "3", "rev-vdW-DF2": [0.43, 0.43, 10.3, 11.0, 11.5], "r²SCAN+rVV10": [0.58, 0.58, 8.8, 9.7, 10.4], "optB88-vdW": [0.37, 0.37, 11.0, 11.5, 11.9], "RPBE": [0.25, 0.25, 12.2, 12.6, 12.8], "log10_prefactor": 14.8}, {"step": "W* → W(s)", "values": "as above"}]}, "by_thermodynamics": {"about": "Each reactant's most favourable overall reaction by itself or with the film, whatever its rate, among the calculated solids and this network's gases, by rev-vdW-DF2's free energy at 300 °C.", "W(C6H6)2": {"reaction": "11 W(s) + W(C6H6)2(g) → 12 WC(s) + 6 H2(g)", "electronic energy, and free energy at 200, 300 and 400 °C with each gas at 1 bar, in eV": {"rev-vdW-DF2": [-8.59, -12.39, -12.88, -13.36], "r²SCAN+rVV10": [-8.09, -11.89, -12.38, -12.86], "optB88-vdW": [-8.11, -11.91, -12.4, -12.88], "RPBE": [-4.4, -8.21, -8.69, -9.18]}, "agreement": "The functionals agree on the sign at 300 °C, where they differ by up to 4.19 eV, or 36% of its mean size."}, "(CH3)3CNH2": {"reaction": "6 W(s) + (CH3)3CNH2(g) → W2N(s) + 4 WC(s) + 11/2 H2(g)", "electronic energy, and free energy at 200, 300 and 400 °C with each gas at 1 bar, in eV": {"rev-vdW-DF2": [-0.35, -3.87, -4.34, -4.81], "r²SCAN+rVV10": [0.3, -3.22, -3.69, -4.16], "optB88-vdW": [-0.29, -3.8, -4.27, -4.75], "RPBE": [1.54, -1.97, -2.44, -2.92]}, "agreement": "The functionals agree on the sign at 300 °C, where they differ by up to 1.90 eV, or 52% of its mean size."}}, "decomposition_in_the_gas": {"method": "Single points in Gaussian bases in our DFT code, on PBE0-D3(BJ) structures, for the single steps that a search with the learned potential OrbMol-v2 found likeliest. Saddles have transition-state theory's rates, and bonds that break without one a ceiling, from rejoining at every collision. The rates are for 10 Pa of the vapour in 100 Pa of N2, and are forward ones alone, so less is lost where the products rejoin. Surfaces, chains and routes of several steps aren't counted, and can be far faster. Against 5 measured rates of silanes' and aluminium alkyls' eliminations at high pressure, the rates were off by a mean factor of 18.1 in ωB97M-V, 19.8 in PBE0-D3(BJ) and 86.0 in r²SCAN-D4. As free-energy barriers, in ωB97M-V, 8 differences between them of over 0.2 eV (0.68 on average) were 29% off, and 100% had the right sign. So ωB97M-V missed our pass mark (tenfold, with differences under 50% off and 85% right in sign). No transition metal's rate was checked, nor the slowing at low pressure. These rates aren't in the simulation.", "W(C6H6)2": {"fastest_at_400_°C": "W(C6H6)2 → W(C6H6) + C6H6", "log10 of a ceiling on the calculated channels' forward rate per second at 200, 300 and 400 °C": {"ωB97M-V": [-22.9, -15.5, -10.2], "PBE0-D3(BJ)": [-22.8, -15.4, -10.2], "r²SCAN-D4": [-22.5, -15.1, -10.0], "ωB97M(2)": [-27.0, -18.9, -13.1]}}, "(CH3)3CNH2": {"fastest_at_400_°C": "(CH3)3CNH2 → CH3C(CH3)NH2 + CH3", "log10 of a ceiling on the calculated channels' forward rate per second at 200, 300 and 400 °C": {"ωB97M-V": [-17.9, -11.6, -7.0], "PBE0-D3(BJ)": [-16.1, -9.9, -5.6], "r²SCAN-D4": [-13.8, -7.9, -3.9], "ωB97M(2)": [-18.6, -12.3, -7.6], "CCSD(T)": [-18.3, -11.8, -7.1]}}}}, "simulated_growth": {"about": "Simulated every 25 °C. Growth is the metal's atoms a nm² in the last cycle, and counts from 0.15. It's unlimited, as in chemical vapour deposition, if it's over 30 or if a dose of the precursor by itself still deposits over a quarter as much after 200 to 1,900 s of it, on the shared steps, which lack any traps or routes that this cycle's add. That deposit may then still be changing, by tenfold or more. What one reactant deposits otherwise is named at about that share, and etching is a net loss of the metal. Such rates assume an endless supply of gas. Self-limited growth needn't be saturated, since the cycle may clear the residues that stop a reactant by itself. A window is where growth is self-limited, the metal's share of the deposit is within 9 at.% of the film's, the precursor doesn't go on depositing with its residues, and no foreign solid is named. One is named only if it's favoured at the end of every dose (in unlimited growth, of the precursor's), among the elements and the incomplete set of compounds, nearly all binary, that were calculated. The face also has to hold over one atom a nm² of each of its foreign elements, even if only in whole ligands, so a solid may be favoured within a window too. Of several, the one that gains most for each of its atoms is named, though another may be more stable. All four functionals put every checked deposition from a halide, a carbonyl or RuO4 too far uphill, by about half of its enthalpy's mean size, so a lack of growth, or etching, may be false even where they agree.", "doubt": "The precursor's carbon has no sink in the model's main runs, so any that stays shuts the face, and limits the growth by assumption. A lack of deposition by the precursor alone, or a window's upper end, is therefore no sign that it's stable. In the other limit, if its carbon can also become graphite with no barrier, which may be too easy, the precursor alone first goes on depositing at 200 °C in rev-vdW-DF2. Only bare C atoms and chains become graphite, so any other fragments can jam the face, and delay that by over 100 K. ", "rev-vdW-DF2": {"outcomes": {"50 to 150 °C": "no growth of W, with solid WC favoured", "175 to 275 °C": "no growth of W, with solid C favoured", "300 to 500 °C": "no growth of W, with solid WC favoured", "525 to 650 °C": "no growth of W, with solid C favoured"}, "°C": [100, 150, 200, 250, 300, 350, 400], "W in a cycle": [0, 0, 0, 0, 0, 0, 0], "W from the precursor alone, with no sink for its carbon": [0, 0, 0, 0, 0, 0, 0], "W from the precursor alone, if its residues can form solids, and its carbon graphite, with no barrier": [0, 0, 3.9, 260, 720, 500, 290], "C left in broken ligands by its first dose": [8.3, 8.3, 8.3, 15, 14, 14, 14], "at_400_°C_where_the_cycles_give_no_growth": {"left_on_each_nm2": {"C2*": 7.0}, "most_limiting_step": "The face is still slowly filling with C, of which the doses remove less than they bring."}}, "r²SCAN+rVV10": {"outcomes": {"50 to 150 °C": "no growth of W, with solid WC favoured", "175 to 225 °C": "no growth of W, with solid C favoured", "250 to 600 °C": "no growth of W, with solid WC favoured", "625 to 650 °C": "no growth of W, with solid C favoured"}, "°C": [100, 150, 200, 250, 300, 350, 400], "W in a cycle": [0, 0, 0, 0, 0, 0, 0], "W from the precursor alone, with no sink for its carbon": [0, 0, 0, 0.021, 0, 0, 0], "W from the precursor alone, if its residues can form solids, and its carbon graphite, with no barrier": [0, 0, 0.024, 1.6, 90, 140, 100], "C left in broken ligands by its first dose": [8.3, 8.3, 8.3, 12, 13, 14, 14], "at_400_°C_where_the_cycles_give_no_growth": {"left_on_each_nm2": {"C2*": 7.0}, "most_limiting_step": "The face is still slowly filling with C, of which the doses remove less than they bring."}}, "optB88-vdW": {"outcomes": {"50 to 100 °C": "no growth of W, with solid WC favoured", "125 to 650 °C": "no growth of W, with solid C favoured"}, "°C": [100, 150, 200, 250, 300, 350, 400], "W in a cycle": [0, 0, 0, 0, 0, 0, 0], "W from the precursor alone, with no sink for its carbon": [0, 0, 0, 0, 0, 0, 0], "W from the precursor alone, if its residues can form solids, and its carbon graphite, with no barrier": [0, 1.4, 15, 140, 180, 120, 79], "C left in broken ligands by its first dose": [8.3, 14, 14, 14, 13, 13, 13], "at_400_°C_where_the_cycles_give_no_growth": {"left_on_each_nm2": {"C2*": 7.0, "N*": 0.054, "C*": 0.051}, "most_limiting_step": "The face is still slowly filling with C, of which the doses remove less than they bring."}}, "RPBE": {"outcomes": {"50 to 225 °C": "no growth of W", "250 to 650 °C": "no growth of W, with solid WC favoured"}, "°C": [100, 150, 200, 250, 300, 350, 400], "W in a cycle": [0, 0, 0, 0, 0, 0, 0.0054], "W from the precursor alone, with no sink for its carbon": [0, 0, 0, 0, 0, 0, 0.0057], "W from the precursor alone, if its residues can form solids, and its carbon graphite, with no barrier": [0, 0, 0, 0, 0, 0, 0.0057], "C left in broken ligands by its first dose": [0, 0, 0, 0.0078, 0.019, 0.04, 0.078], "at_400_°C_where_the_cycles_give_no_growth": {"left_on_each_nm2": {"C2*": 5.0, "N*": 1.7, "C*": 0.068}, "most_limiting_step": "The face is still slowly filling with C, of which the doses remove less than they bring."}}, "rev-vdW-DF2, if every adsorbate crowds every other": {"50 to 225 °C": "no growth of W, with solid WC favoured", "250 to 275 °C": "no growth of W, with solid C favoured", "300 to 625 °C": "no growth of W, with solid WC favoured", "650 °C": "no growth of W, with solid C favoured"}}, "one_simulated_cycle": {"about": "Cycle 100 of rev-vdW-DF2's simulation at 400 °C, on each nm². Only the largest amounts are given.", "doses": [{"dose": "W(C6H6)2", "gases_given_off_less_taken_up": {}, "left_after_its_purge": {"C2*": 7.0}}, {"dose": "(CH3)3CNH2", "gases_given_off_less_taken_up": {}, "left_after_its_purge": {"C2*": 7.0}}]}, "simulated_window_up_to_400_°C": {"rev-vdW-DF2": "none", "r²SCAN+rVV10": "none", "optB88-vdW": "none", "RPBE": "none", "agreement": "No functional has one.", "rev-vdW-DF2, if every adsorbate crowds every other": "none"}}